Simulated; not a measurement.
{"formula": "Hf3Ni4Bi4", "space_group": "I-42m", "property": "refractive index and optical absorption", "method": {"name": "r²SCAN by independent particles, moved to HSE06's gap, without excitons, local fields, phonons or spin–orbit coupling", "program": "dft", "known_error": "In our tests on 54 crystals with direct gaps over 1.2 eV, it missed the refractive index measured below the gap by 3% on average, while Abbe numbers were about a quarter too high, and absorption near the edge was often only half the measured."}, "notes": ["If p, d or f levels of Bi form a band edge, spin–orbit coupling mixes them, which can brighten a weak or forbidden transition, though not one that parity forbids.", "The onsets share the error of HSE06's gap. In our tests on eight compounds of Cr, Fe, Co or Ni without moments, HSE06's gap was always wider than the measured one, by 0.5 to 2.3 eV, about as much as it lay above plain r²SCAN's.", "Coordinates of k are in the reciprocal axes of the conventional cell.", "The remaining notes are on the crystal's structure and ground state.", "Without spin–orbit coupling, the gap in r²SCAN of a compound of Pb, Bi or Po can be far wider than the real one, as it is in PbTe and Bi₂Te₃."], "caution": "Some of these results are doubtful; see the notes after them.", "values": {"refractive_index_at_long_wavelengths": 4.45, "electronic_permittivity": 19.8, "refractive_index_at_589_nm": 5.34, "refractive_index_at_589_nm_by_polarisation": {"across c": 5.51, "along c": 5.03}, "birefringence_at_long_wavelengths": 0.064, "birefringence_at_589_nm": 0.479, "abbe_number": null, "onset_of_direct_absorption_at_1_per_μm_eV": 1.23, "onset_above_band_gap_eV": 0.67, "onset_of_direct_absorption_at_10_per_μm_eV": 1.42, "direct_absorption_at_589_nm_per_μm": 54, "efficiency_of_an_ideal_solar_cell_0.5_μm_thick_by_direct_absorption_percent": 10.2}, "structure": {"cell": {"a": 6.18, "c": 12.161}, "sites": [["Hf", "2a", 0, 0, 0], ["Hf", "4d", 0, 0.5, 0.25], ["Ni", "8i", 0.2339, 0.2339, 0.1305], ["Bi", "4c", 0, 0.5, 0], ["Bi", "4e", 0, 0, 0.2686]], "relaxed_in": "r²SCAN", "starting_structure": "a calculated one from the Open Quantum Materials Database"}, "ground_state": {"method": "r²SCAN", "program": "dft", "energy_above_hull_meV_per_atom": 0, "magnetic_order": "none"}, "notes_on_the_results": {"notes": ["Every transition is moved up by 0.10 eV, which makes the least direct gap 1.15 eV, as in HSE06. The band gap in HSE06 is 0.56 eV, and without phonons nothing is absorbed between the two.", "The transition across r²SCAN's least direct gap, at a point near k = (0.13, 0.13, 0), is weak: its Kane energy 2|p|²/m is 0.19 eV, as a mean over polarisations (0.29 across c and 0.00 along c). The first transition at that point whose mean Kane energy is 1 eV or more lies 0.77 eV higher.", "The polarisations' onsets lie close together: their spread, from where one reaches 1 per μm to where all do, is 0.01 eV.", "Up to 8 eV, the mean ε₂, smoothed by 0.1 eV, has a peak of 27 at 2.2 eV.", "Light of 589 nm lies above the direct gap, so the index there is the real part of a complex one, which we haven't tested and which can change fast with the wavelength. The mean index doesn't rise from 656 nm to 486, where it is 5.45 and 4.00, so it has no Abbe number.", "Sunlight (AM1.5G) offers 64.5 mA/cm² above the band gap of 0.56 eV, of which a film 500 nm thick on a mirror, with no reflection at its front, absorbs 39.4 by direct transitions. With only the radiative loss of a perfect absorber with that gap, a film's efficiency would be 10.2%. With so indirect a gap a real film also absorbs with a phonon's help, as silicon does, and could be far more efficient.", "Spin–orbit coupling, which is left out, narrows the least direct gap by 0.10 eV, and may move the onsets by as much."]}, "run_times": {"this_property": ["HSE06 single point with band energies (11 atoms, 75 k-points, bands at 10 k-points): 48 s on 16 vCPUs (AMD EPYC).", "r²SCAN single point with independent-particle optics (11 atoms, 147 k-points, 185 bands, k·p interpolation between the k-points): 2.1 min on 4 vCPUs (AMD EPYC).", "r²SCAN single point with independent-particle optics (11 atoms, 147 k-points, 1 k-point for the optics, 52 empty bands): 48 s on 4 vCPUs (AMD EPYC).", "Together these used 25 vCPU-minutes."]}}